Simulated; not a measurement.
{"formula": "CaInMoF6", "space_group": "P-31c", "property": "Bader charges", "method": {"name": "r²SCAN+U (U = 2.7 eV on Mo), with Bader's analysis of the density", "program": "our DFT code", "known_error": "In our tests on over 100 crystals, our DFT code's and VASP's mean charges of an element differed by 0.01 e in the median, and by about 0.3 e at most, in perchlorates, where our DFT code's match a calculation with all the electrons."}, "notes": ["A Bader charge is not an oxidation state: in a salt it's usually smaller, and in an alloy it also counts how the atoms share the space.", "Our own script averages the atoms' charges, and gives any maximum of the density on a bond between two like atoms of a non-metal or metalloid to those atoms.", "The remaining notes are on the crystal's structure and ground state.", "The gap in r²SCAN+U may be too narrow, but a U on Mo or W can also open a gap in a crystal that is really a metal.", "r²SCAN+U can choose the wrong magnetic order, or give one to a crystal that really has none."], "caution": "The crystal's structure or ground state is in some doubt; see the notes after the results.", "values": {"mean_charges_e": {"Ca": 1.69, "In": 0.98, "Mo": 2.15, "F": -0.8}, "mean_basin_volumes_Å3": {"Ca": 12.2, "In": 30.6, "Mo": 13.3, "F": 17.5}}, "structure": {"cell": {"a": 5.905, "c": 11.023}, "sites": [["Ca", "2c", "1/3", "2/3", 0.25], ["In", "2b", 0, 0, 0], ["Mo", "2d", "2/3", "1/3", 0.25], ["F", "12i", 0.0244, 0.3808, 0.6505]], "relaxed_in": "r²SCAN+U (U = 2.7 eV on Mo)", "starting_structure": "a calculated one from the Alexandria database"}, "ground_state": {"method": "r²SCAN+U", "program": "our DFT code", "energy_above_hull_meV_per_atom": 93, "magnetic_order": "ferromagnetic", "kind_of_order_is_decided_in_this_method": false}, "notes_on_the_results": {"notes": ["The basins leave out 3% of the cell, where the density is under 0.001 electrons per bohr³.", "The remaining notes are on the crystal's structure and ground state.", "The lowest calculated mixture of competing phases rests on the fitted energy of Mo, with which that metal's compounds are usually off by 0.1 eV for each of its atoms, and seldom by over 0.3. Alloys and other metal-rich compounds of Mo are left out in r²SCAN+U, and one of them might lower the mixture.", "The magnetic order is undecided, since the lowest states are too close to rank with confidence.", "The gap depends on the order: in r²SCAN+U and on the same k-points, another state, with opposed spins and no net moment, has a gap that is 0.25 eV wider."]}, "run_times": {"this_property": ["Our DFT code, r²SCAN+U single point with Bader charges (18 atoms, 150 k-points, spin-polarised): 24 s on 16 vCPUs (AMD EPYC)."]}}